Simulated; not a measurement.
{"material": "Cu₃Au(111) on SiO₂(0001) (quartz structure)", "family": "metal films on oxides and halides", "design": {"metal": "Cu3Au(111)", "substrate": "SiO2(0001)"}, "interface": "Cu₃Au(111) on SiO₂(0001) (quartz structure)", "metal_structure": "L1₂", "model": "A clean film on a clean face, at 0 K. It is strained to a common cell with at least six of its atoms to a layer, and never to a smaller one or a multiple of that, even where the two lattices match, so it usually meets the face at many different sites. The work of adhesion is the work to part them, or twice the metal's surface energy if that is less. The contact angle follows from it by the Young–Dupré equation.", "method": "r²SCAN+rVV10 with PAW, in the DFT code. The learned potential PET-MAD searched for the face's reconstruction and the film's placing, and DFT relaxed the lowest that it found, with the ceramic's lower half held and the film's outer layers rigid. There is no dipole correction. Each material's crystal, the ceramic's surface energy and the metal's were calculated once beforehand, and aren't among this design's timed runs. The crystals are from the DFT code, and a surface energy whose method isn't given above is from the DFT code.", "check_against_measurements": {"summary": "The work of adhesion was compared with published wetting, mostly read at second hand (Harding 1970, Ogino 1973, Li 1992, Gladkikh 2015, and others). Nearly all is of liquid drops, whose works were divided by 0.78, the median ratio of the liquids' measured tensions to the calculated surface energies. On 46 pairs, changes were 0.73 J/m² off, against 0.84 for predicting none, but changes of substrate alone were no better than predicting none, and Fe, Co and Ni on silica came out about 1 J/m² too low. So the least change is supported only for a change of metal. A single contact angle, fitted to all pairs, does better, at 0.60. Pairs that reacted in the laboratory were left out, though some are allowed here, such as Ti on MgO. The angle was not scored, and the height and the barrier are unchecked. Three pairs that were found later, on Y₂O₃ and BaTiO₃, were missed by 0.4 to 0.6 J/m², and leave those figures nearly as they are. Only 16 of the listed crystals were compared, so the rest are unchecked, as are films of Sb, Bi and compounds.", "properties": {"work of adhesion": {"bar": "missed, with an error in a change of 0.73 J/m² where at most 0.45 was allowed, and 73% of signs right where 80% were needed", "least_change_taken_as_resolved": "0.8 J/m²"}}, "failed": {"a work of adhesion's change between two substrates": "an error in a change of 0.68 J/m², against a bar of 0.45 and 0.60 for predicting no change"}}, "warnings": ["To fit the cell, the film is strained by over 7% in one direction, far more than a thick film would hold. The work to part is that strained film's, while the metal's surface energy, which sets the contact angle and caps the work of adhesion, is the unstrained one.", "The film is perfectly ordered, and none of its elements is let gather at a face. Its contact angle is only formal."], "work_of_adhesion_J_per_m2": 0.32, "work_to_part_J_per_m2": 0.32, "work_to_part_before_sides_relax_J_per_m2": 0.33, "work_to_part_by_PET_MAD_J_per_m2": 0.12, "given_back_as_sides_relax_J_per_m2": {"film": 0.0, "ceramic": 0.0}, "contact_angle_degrees": 143, "metal_surface_energy_J_per_m2": 1.63, "ceramic_surface_energy_mean_of_both_faces_J_per_m2": 0.79, "first_layer_above_highest_ceramic_atom_angstrom": 3.11, "first_layer_to_nearest_ceramic_atom": {"Au–O": {"least_angstrom": 3.23, "mean_angstrom": 3.35, "film_atoms": 6, "film_atoms_near_the_least": 6, "near_means_within_angstrom": 0.35}, "Au–Si": {"least_angstrom": 3.77, "mean_angstrom": 3.83, "film_atoms": 6, "film_atoms_near_the_least": 6, "near_means_within_angstrom": 0.35}, "Cu–O": {"least_angstrom": 3.14, "mean_angstrom": 3.39, "film_atoms": 18, "film_atoms_near_the_least": 13, "near_means_within_angstrom": 0.35}, "Cu–Si": {"least_angstrom": 3.84, "mean_angstrom": 4.13, "film_atoms": 18, "film_atoms_near_the_least": 12, "near_means_within_angstrom": 0.35}}, "in_the_top_angstrom_of_a_cell_of_the_bare_face": "3 O and 2 Si", "area_angstrom2": 143.9, "film_principal_strains": [0.0947, -0.0837], "angle_as_laid_between_film_shortest_in_plane_bond_and_face_shortest_repeat_degrees": 0.0, "k_mesh": [5, 1, 1], "electron_barrier_with_HSE06_edges_eV": 2.67, "ceramic_HSE06_gap_on_its_mesh_eV": 7.91, "barrier_range_over_the_middle_atoms_eV": 0.11, "barrier_definition": "The bulk's HSE06 conduction edge, lined up on the electrostatic potential at the slab's middle atoms, less the slab's r²SCAN+rVV10 Fermi level. The range is the span of those atoms' line-ups. That span is between single sites of a thin, relaxed slab, and isn't the mean's error. In 173 test designs the innermost atoms alone moved the mean by at most about 0.25 eV.", "crystals": ["Cu₃Au is indexed in Pm-3m, with a = 3.716 Å, as DFT relaxed it. It started from the Crystallography Open Database's entry 9013496, which PET-MAD relaxed first."], "structure_relaxed_by_PET_MAD": {"cell_angstrom": [[-2.436, 4.22, 0.0], [-24.364, -16.88, 0.0], [0.0, 0.0, 34.114]], "elements": ["O", "O", "O", "O", "O", "O", "O", "Si", "Si", "Si", "Si", "Si", "Si", "Si", "O", "O", "O", "O", "O", "O", "O", "O", "O", "O", "O", "O", "O", "O", "Si", "Si", "Si", "Si", "Si", "Si", "Si", "O", "O", "O", "O", "O", "O", "O", "O", "O", "O", "O", "O", "O", "O", "Si", "Si", "Si", "Si", "Si", "Si", "Si", "O", "O", "O", "O", "O", "O", "O", "O", "O", "O", "O", "O", "O", "O", "Si", "Si", "Si", "Si", "Si", "Si", "Si", "O", "O", "O", "O", "O", "O", "O", "O", "O", "O", "O", "O", "O", "O", "Si", "Si", "Si", "Si", "Si", "Si", "Si", "O", "O", "O", "O", "O", "O", "O", "O", "O", "O", "O", "O", "O", "O", "Si", "Si", "Si", "Si", "Si", "Si", "Si", "O", "O", "O", "O", "O", "O", "O", "O", "O", "O", "O", "O", "O", "O", "Si", "Si", "Si", "Si", "Si", "Si", "Si", "O", "O", "O", "O", "O", "O", "O", "O", "O", "O", "O", "O", "O", "O", "Si", "Si", "Si", "Si", "Si", "Si", "Si", "O", "O", "O", "O", "O", "O", "O", "O", "O", "O", "O", "O", "O", "O", "Si", "Si", "Si", "Si", "Si", "Si", "Si", "O", "O", "O", "O", "O", "O", "O", "Cu", "Cu", "Cu", "Cu", "Cu", "Cu", "Cu", "Cu", "Cu", "Cu", "Cu", "Cu", "Cu", "Cu", "Cu", "Cu", "Cu", "Cu", "Au", "Au", "Au", "Au", "Au", "Au", "Cu", "Cu", "Cu", "Cu", "Cu", "Cu", "Cu", "Cu", "Cu", "Cu", "Cu", "Cu", "Cu", "Cu", "Cu", "Cu", "Cu", "Cu", "Au", "Au", "Au", "Au", "Au", "Au", "Cu", "Cu", "Cu", "Cu", "Cu", "Cu", "Cu", "Cu", "Cu", "Cu", "Cu", "Cu", "Cu", "Cu", "Cu", "Cu", "Cu", "Cu", "Au", "Au", "Au", "Au", "Au", "Au", "Cu", "Cu", "Cu", "Cu", "Cu", "Cu", "Cu", "Cu", "Cu", "Cu", "Cu", "Cu", "Cu", "Cu", "Cu", "Cu", "Cu", "Cu", "Au", "Au", "Au", "Au", "Au", "Au"], "positions_angstrom": [[-22.517, -14.593, 5.584], [-15.208, -10.373, 5.584], [-20.081, -10.373, 5.584], [-10.335, -1.933, 5.584], [-12.771, -6.153, 5.584], [-3.026, 2.287, 5.584], [-5.462, -1.933, 5.584], [-23.107, -13.206, 6.124], [-15.798, -8.987, 6.124], [-20.67, -8.987, 6.124], [-8.488, -4.767, 6.124], [-13.361, -4.767, 6.124], [-1.179, -0.547, 6.124], [-6.052, -0.547, 6.124], [-24.58, -16.203, 5.731], [-19.707, -7.763, 5.731], [-22.144, -11.983, 5.731], [-12.398, -3.543, 5.731], [-14.834, -7.763, 5.731], [-5.089, 0.677, 5.731], [-7.525, -3.543, 5.731], [-24.569, -12.94, 5.5], [-17.26, -8.72, 5.5], [-19.696, -12.94, 5.5], [-9.951, -4.5, 5.5], [-14.824, -4.5, 5.5], [-2.642, -0.28, 5.5], [-7.515, -0.28, 5.5], [-25.482, -11.783, 6.151], [-18.173, -7.563, 6.151], [-20.609, -11.783, 6.151], [-10.864, -3.343, 6.151], [-13.3, -7.563, 6.151], [-3.554, 0.877, 6.151], [-5.991, -3.343, 6.151], [-23.251, -13.323, 7.738], [-15.942, -9.103, 7.738], [-20.815, -9.103, 7.738], [-8.633, -4.883, 7.738], [-13.506, -4.883, 7.738], [-1.324, -0.663, 7.738], [-6.196, -0.663, 7.738], [-25.35, -11.835, 7.778], [-18.041, -7.615, 7.778], [-20.477, -11.835, 7.778], [-10.732, -3.395, 7.778], [-13.168, -7.615, 7.778], [-3.422, 0.825, 7.778], [-5.859, -3.395, 7.778], [-24.43, -12.791, 8.711], [-17.121, -8.571, 8.711], [-19.557, -12.791, 8.711], [-9.812, -4.351, 8.711], [-14.684, -4.351, 8.711], [-2.503, -0.132, 8.711], [-7.375, -0.132, 8.711], [-25.393, -13.954, 9.27], [-18.084, -9.734, 9.27], [-20.52, -13.954, 9.27], [-10.775, -5.514, 9.27], [-15.648, -5.514, 9.27], [-3.466, -1.294, 9.27], [-8.338, -1.294, 9.27], [-23.724, -12.103, 9.984], [-16.415, -7.883, 9.984], [-18.852, -12.103, 9.984], [-9.106, -3.663, 9.984], [-11.543, -7.883, 9.984], [-1.797, 0.557, 9.984], [-6.67, 0.557, 9.984], [-23.066, -10.738, 10.525], [-15.756, -6.518, 10.525], [-18.193, -10.738, 10.525], [-8.447, -2.298, 10.525], [-10.884, -6.518, 10.525], [-1.138, 1.922, 10.525], [-3.574, -2.298, 10.525], [-24.023, -15.177, 11.128], [-16.714, -10.957, 11.128], [-21.586, -10.957, 11.128], [-11.841, -2.517, 11.128], [-14.277, -6.737, 11.128], [-4.532, 1.703, 11.128], [-6.968, -2.517, 11.128], [-21.578, -14.393, 11.708], [-16.706, -5.953, 11.708], [-19.142, -10.173, 11.708], [-9.397, -1.733, 11.708], [-11.833, -5.953, 11.708], [-2.087, 2.487, 11.708], [-4.524, -1.733, 11.708], [-23.058, -14.618, 12.306], [-15.749, -10.399, 12.306], [-20.622, -10.398, 12.306], [-10.876, -1.959, 12.306], [-13.313, -6.179, 12.306], [-3.567, 2.261, 12.306], [-6.004, -1.959, 12.306], [-23.557, -13.22, 12.948], [-16.248, -8.996, 12.936], [-21.127, -9.001, 12.941], [-8.942, -4.783, 12.947], [-13.807, -4.778, 12.945], [-1.628, -0.558, 12.942], [-6.507, -0.56, 12.94], [-23.042, -15.733, 13.491], [-18.169, -7.287, 13.494], [-20.608, -11.51, 13.493], [-10.862, -3.073, 13.491], [-13.294, -7.293, 13.492], [-3.552, 1.15, 13.492], [-5.991, -3.07, 13.491], [-24.539, -12.667, 14.103], [-17.228, -8.446, 14.094], [-19.669, -12.668, 14.099], [-9.924, -4.228, 14.102], [-12.352, -8.446, 14.101], [-2.612, -0.007, 14.096], [-7.49, -0.009, 14.096], [-25.384, -13.914, 14.684], [-18.08, -9.691, 14.666], [-20.517, -13.909, 14.687], [-10.774, -5.467, 14.691], [-15.632, -5.475, 14.679], [-3.464, -1.254, 14.665], [-8.346, -1.248, 14.674], [-23.751, -12.055, 15.38], [-16.427, -7.847, 15.368], [-18.868, -12.062, 15.368], [-9.126, -3.62, 15.374], [-11.558, -7.839, 15.377], [-1.822, 0.598, 15.375], [-6.689, 0.594, 15.368], [-23.218, -10.649, 15.939], [-15.894, -6.441, 15.927], [-18.339, -10.652, 15.918], [-8.6, -2.21, 15.926], [-11.032, -6.433, 15.94], [-1.286, 2.003, 15.933], [-3.723, -2.217, 15.916], [-24.383, -15.216, 16.903], [-17.062, -10.981, 16.878], [-21.95, -10.99, 16.907], [-12.197, -2.542, 16.908], [-14.624, -6.776, 16.894], [-4.883, 1.676, 16.877], [-7.321, -2.535, 16.886], [-21.82, -14.111, 16.94], [-14.504, -9.913, 16.924], [-19.385, -9.9, 16.913], [-9.645, -1.465, 16.928], [-12.078, -5.691, 16.943], [-2.327, 2.759, 16.932], [-4.768, -1.465, 16.911], [-24.271, -15.289, 18.516], [-16.948, -11.068, 18.49], [-21.83, -11.054, 18.52], [-12.077, -2.624, 18.521], [-14.512, -6.864, 18.506], [-4.771, 1.588, 18.489], [-7.2, -2.619, 18.498], [-1.359, 1.82, 19.198], [-18.404, -10.848, 19.162], [-23.278, -10.817, 19.205], [-11.089, -6.614, 19.208], [-15.97, -6.645, 19.18], [-3.789, -2.413, 19.165], [-8.649, -2.395, 19.182], [-26.121, -12.495, 18.971], [-18.792, -8.272, 18.941], [-21.257, -12.481, 18.986], [-11.499, -4.055, 18.965], [-13.918, -8.289, 18.953], [-4.171, 0.164, 18.93], [-6.614, -4.047, 18.941], [-2.321, 2.942, 18.534], [-19.363, -9.715, 18.514], [-21.814, -13.925, 18.542], [-12.063, -5.502, 18.544], [-14.489, -9.731, 18.525], [-4.745, -1.28, 18.512], [-9.618, -1.275, 18.528], [-3.82, 2.752, 19.075], [-20.857, -9.894, 19.076], [-23.31, -14.125, 19.087], [-13.557, -5.705, 19.098], [-15.989, -9.909, 19.072], [-6.237, -1.462, 19.077], [-8.669, -5.693, 19.103], [-20.17, -5.444, 22.292], [-39.255, -21.595, 22.285], [-28.291, -11.046, 22.221], [-23.008, -10.389, 22.254], [-36.402, -16.688, 22.27], [-31.127, -15.981, 22.254], [-21.31, -7.692, 22.232], [-40.398, -23.852, 22.199], [-29.444, -13.325, 22.249], [-24.177, -12.628, 22.251], [-37.586, -18.95, 22.198], [-32.307, -18.255, 22.236], [-18.802, -7.453, 22.243], [-40.325, -19.379, 22.24], [-26.949, -13.063, 22.269], [-24.089, -8.18, 22.241], [-35.066, -18.702, 22.238], [-32.24, -13.784, 22.267], [-20.376, -9.966, 22.168], [-41.899, -21.907, 22.167], [-28.489, -15.59, 22.147], [-25.643, -10.661, 22.153], [-36.602, -21.195, 22.158], [-33.758, -16.283, 22.148], [-19.946, -8.417, 24.295], [-41.47, -20.361, 24.286], [-28.085, -14.072, 24.311], [-25.237, -9.136, 24.306], [-36.202, -19.675, 24.3], [-33.367, -14.775, 24.315], [-21.447, -10.95, 24.339], [-18.608, -6.006, 24.344], [-29.534, -16.548, 24.348], [-26.696, -11.63, 24.346], [-37.678, -22.166, 24.344], [-34.821, -17.25, 24.34], [-21.268, -6.336, 24.389], [-40.345, -22.5, 24.381], [-29.344, -11.96, 24.361], [-24.09, -11.259, 24.379], [-37.487, -17.584, 24.369], [-32.196, -16.888, 24.365], [-22.57, -8.793, 24.308], [-17.284, -8.063, 24.311], [-30.71, -14.42, 24.318], [-25.43, -13.722, 24.317], [-38.82, -20.019, 24.318], [-33.555, -19.338, 24.319], [-22.364, -7.309, 26.468], [-41.449, -23.485, 26.468], [-30.486, -12.935, 26.468], [-25.207, -12.232, 26.468], [-38.607, -18.562, 26.468], [-33.328, -17.858, 26.468], [-18.507, -9.067, 26.468], [-40.028, -21.023, 26.468], [-26.628, -14.694, 26.468], [-23.785, -9.77, 26.468], [-34.749, -20.32, 26.468], [-31.907, -15.397, 26.468], [-21.146, -9.418, 26.468], [-42.668, -21.375, 26.468], [-29.267, -15.045, 26.468], [-26.425, -10.122, 26.468], [-37.389, -20.672, 26.468], [-34.546, -15.748, 26.468], [-19.725, -6.957, 26.468], [-38.81, -23.133, 26.468], [-27.846, -12.584, 26.468], [-22.567, -11.88, 26.468], [-35.967, -18.21, 26.468], [-30.688, -17.507, 26.468], [-19.657, -5.433, 28.614], [-38.742, -21.61, 28.614], [-27.778, -11.06, 28.614], [-22.5, -10.356, 28.614], [-35.9, -16.686, 28.614], [-30.621, -15.983, 28.614], [-21.078, -7.895, 28.614], [-40.163, -24.071, 28.614], [-29.2, -13.521, 28.614], [-23.921, -12.818, 28.614], [-37.321, -19.148, 28.614], [-32.042, -18.445, 28.614], [-18.439, -7.543, 28.614], [-39.96, -19.5, 28.614], [-26.56, -13.17, 28.614], [-23.718, -8.246, 28.614], [-34.682, -18.796, 28.614], [-31.839, -13.873, 28.614], [-19.86, -10.005, 28.614], [-41.382, -21.961, 28.614], [-27.981, -15.631, 28.614], [-25.139, -10.708, 28.614], [-36.103, -21.258, 28.614], [-33.26, -16.335, 28.614]]}, "structure_relaxed_by_DFT": {"cell_angstrom": [[-2.436, 4.22, 0.0], [-24.364, -16.88, 0.0], [0.0, 0.0, 34.114]], "elements": ["O", "O", "O", "O", "O", "O", "O", "Si", "Si", "Si", "Si", "Si", "Si", "Si", "O", "O", "O", "O", "O", "O", "O", "O", "O", "O", "O", "O", "O", "O", "Si", "Si", "Si", "Si", "Si", "Si", "Si", "O", "O", "O", "O", "O", "O", "O", "O", "O", "O", "O", "O", "O", "O", "Si", "Si", "Si", "Si", "Si", "Si", "Si", "O", "O", "O", "O", "O", "O", "O", "O", "O", "O", "O", "O", "O", "O", "Si", "Si", "Si", "Si", "Si", "Si", "Si", "O", "O", "O", "O", "O", "O", "O", "O", "O", "O", "O", "O", "O", "O", "Si", "Si", "Si", "Si", "Si", "Si", "Si", "O", "O", "O", "O", "O", "O", "O", "O", "O", "O", "O", "O", "O", "O", "Si", "Si", "Si", "Si", "Si", "Si", "Si", "O", "O", "O", "O", "O", "O", "O", "O", "O", "O", "O", "O", "O", "O", "Si", "Si", "Si", "Si", "Si", "Si", "Si", "O", "O", "O", "O", "O", "O", "O", "O", "O", "O", "O", "O", "O", "O", "Si", "Si", "Si", "Si", "Si", "Si", "Si", "O", "O", "O", "O", "O", "O", "O", "O", "O", "O", "O", "O", "O", "O", "Si", "Si", "Si", "Si", "Si", "Si", "Si", "O", "O", "O", "O", "O", "O", "O", "Cu", "Cu", "Cu", "Cu", "Cu", "Cu", "Cu", "Cu", "Cu", "Cu", "Cu", "Cu", "Cu", "Cu", "Cu", "Cu", "Cu", "Cu", "Au", "Au", "Au", "Au", "Au", "Au", "Cu", "Cu", "Cu", "Cu", "Cu", "Cu", "Cu", "Cu", "Cu", "Cu", "Cu", "Cu", "Cu", "Cu", "Cu", "Cu", "Cu", "Cu", "Au", "Au", "Au", "Au", "Au", "Au", "Cu", "Cu", "Cu", "Cu", "Cu", "Cu", "Cu", "Cu", "Cu", "Cu", "Cu", "Cu", "Cu", "Cu", "Cu", "Cu", "Cu", "Cu", "Au", "Au", "Au", "Au", "Au", "Au", "Cu", "Cu", "Cu", "Cu", "Cu", "Cu", "Cu", "Cu", "Cu", "Cu", "Cu", "Cu", "Cu", "Cu", "Cu", "Cu", "Cu", "Cu", "Au", "Au", "Au", "Au", "Au", "Au"], "positions_angstrom": [[-22.517, -14.593, 5.584], [-15.208, -10.373, 5.584], [-20.081, -10.373, 5.584], [-10.335, -1.933, 5.584], [-12.771, -6.153, 5.584], [-3.026, 2.287, 5.584], [-5.462, -1.933, 5.584], [-23.107, -13.206, 6.124], [-15.798, -8.987, 6.124], [-20.67, -8.987, 6.124], [-8.488, -4.767, 6.124], [-13.361, -4.767, 6.124], [-1.179, -0.547, 6.124], [-6.052, -0.547, 6.124], [-24.58, -16.203, 5.731], [-19.707, -7.763, 5.731], [-22.144, -11.983, 5.731], [-12.398, -3.543, 5.731], [-14.834, -7.763, 5.731], [-5.089, 0.677, 5.731], [-7.525, -3.543, 5.731], [-24.569, -12.94, 5.5], [-17.26, -8.72, 5.5], [-19.696, -12.94, 5.5], [-9.951, -4.5, 5.5], [-14.824, -4.5, 5.5], [-2.642, -0.28, 5.5], [-7.515, -0.28, 5.5], [-25.482, -11.783, 6.151], [-18.173, -7.563, 6.151], [-20.609, -11.783, 6.151], [-10.864, -3.343, 6.151], [-13.3, -7.563, 6.151], [-3.554, 0.877, 6.151], [-5.991, -3.343, 6.151], [-23.251, -13.323, 7.738], [-15.942, -9.103, 7.738], [-20.815, -9.103, 7.738], [-8.633, -4.883, 7.738], [-13.506, -4.883, 7.738], [-1.324, -0.663, 7.738], [-6.196, -0.663, 7.738], [-25.35, -11.835, 7.778], [-18.041, -7.615, 7.778], [-20.477, -11.835, 7.778], [-10.732, -3.395, 7.778], [-13.168, -7.615, 7.778], [-3.422, 0.825, 7.778], [-5.859, -3.395, 7.778], [-24.43, -12.791, 8.711], [-17.121, -8.571, 8.711], [-19.557, -12.791, 8.711], [-9.812, -4.351, 8.711], [-14.684, -4.351, 8.711], [-2.503, -0.132, 8.711], [-7.375, -0.132, 8.711], [-25.393, -13.954, 9.27], [-18.084, -9.734, 9.27], [-20.52, -13.954, 9.27], [-10.775, -5.514, 9.27], [-15.648, -5.514, 9.27], [-3.466, -1.294, 9.27], [-8.338, -1.294, 9.27], [-23.724, -12.103, 9.984], [-16.415, -7.883, 9.984], [-18.852, -12.103, 9.984], [-9.106, -3.663, 9.984], [-11.543, -7.883, 9.984], [-1.797, 0.557, 9.984], [-6.67, 0.557, 9.984], [-23.066, -10.738, 10.525], [-15.756, -6.518, 10.525], [-18.193, -10.738, 10.525], [-8.447, -2.298, 10.525], [-10.884, -6.518, 10.525], [-1.138, 1.922, 10.525], [-3.574, -2.298, 10.525], [-24.023, -15.177, 11.128], [-16.714, -10.957, 11.128], [-21.586, -10.957, 11.128], [-11.841, -2.517, 11.128], [-14.277, -6.737, 11.128], [-4.532, 1.703, 11.128], [-6.968, -2.517, 11.128], [-21.578, -14.393, 11.708], [-16.706, -5.953, 11.708], [-19.142, -10.173, 11.708], [-9.397, -1.733, 11.708], [-11.833, -5.953, 11.708], [-2.087, 2.487, 11.708], [-4.524, -1.733, 11.708], [-23.058, -14.618, 12.306], [-15.749, -10.399, 12.306], [-20.622, -10.398, 12.306], [-10.876, -1.959, 12.306], [-13.313, -6.179, 12.306], [-3.567, 2.261, 12.306], [-6.004, -1.959, 12.306], [-23.55, -13.213, 12.932], [-16.243, -8.99, 12.923], [-21.116, -8.993, 12.928], [-8.937, -4.774, 12.929], [-13.806, -4.772, 12.926], [-1.624, -0.551, 12.927], [-6.501, -0.553, 12.926], [-23.052, -15.745, 13.472], [-18.179, -7.301, 13.475], [-20.617, -11.524, 13.473], [-10.87, -3.082, 13.475], [-13.305, -7.302, 13.475], [-3.561, 1.138, 13.474], [-5.998, -3.081, 13.475], [-24.549, -12.68, 14.09], [-17.239, -8.46, 14.085], [-19.678, -12.68, 14.088], [-9.931, -4.239, 14.09], [-12.364, -8.459, 14.088], [-2.621, -0.02, 14.087], [-7.496, -0.02, 14.087], [-25.392, -13.946, 14.621], [-18.087, -9.724, 14.612], [-20.523, -13.944, 14.621], [-10.782, -5.498, 14.628], [-15.648, -5.503, 14.619], [-3.47, -1.284, 14.614], [-8.35, -1.278, 14.62], [-23.769, -12.07, 15.363], [-16.449, -7.856, 15.355], [-18.893, -12.072, 15.358], [-9.14, -3.633, 15.358], [-11.575, -7.854, 15.358], [-1.836, 0.585, 15.359], [-6.704, 0.583, 15.355], [-23.219, -10.658, 15.906], [-15.906, -6.442, 15.9], [-18.345, -10.658, 15.896], [-8.604, -2.216, 15.903], [-11.038, -6.438, 15.908], [-1.288, 1.997, 15.904], [-3.726, -2.221, 15.896], [-24.368, -15.21, 16.84], [-17.056, -10.983, 16.825], [-21.934, -10.988, 16.839], [-12.188, -2.534, 16.844], [-14.619, -6.764, 16.833], [-4.875, 1.682, 16.829], [-7.315, -2.528, 16.836], [-21.815, -14.095, 16.877], [-14.51, -9.892, 16.869], [-19.381, -9.878, 16.864], [-9.649, -1.452, 16.874], [-12.083, -5.676, 16.88], [-2.324, 2.775, 16.874], [-4.769, -1.451, 16.864], [-24.258, -15.278, 18.466], [-16.945, -11.056, 18.45], [-21.821, -11.049, 18.464], [-12.072, -2.616, 18.468], [-14.508, -6.847, 18.457], [-4.762, 1.603, 18.454], [-7.197, -2.609, 18.46], [-1.355, 1.816, 19.117], [-18.409, -10.848, 19.094], [-23.28, -10.832, 19.116], [-11.096, -6.626, 19.121], [-15.974, -6.642, 19.102], [-3.788, -2.408, 19.103], [-8.657, -2.398, 19.114], [-26.094, -12.482, 18.894], [-18.778, -8.259, 18.883], [-21.228, -12.474, 18.905], [-11.473, -4.046, 18.879], [-13.9, -8.271, 18.876], [-4.155, 0.177, 18.868], [-6.597, -4.038, 18.869], [-2.31, 2.955, 18.486], [-19.362, -9.701, 18.478], [-21.804, -13.916, 18.49], [-12.058, -5.491, 18.493], [-14.489, -9.713, 18.482], [-4.742, -1.266, 18.476], [-9.619, -1.264, 18.486], [-3.815, 2.782, 19.006], [-20.866, -9.87, 19.0], [-23.309, -14.096, 19.006], [-13.56, -5.674, 19.022], [-15.995, -9.88, 19.002], [-6.241, -1.438, 19.013], [-8.679, -5.668, 19.029], [-20.108, -5.474, 22.278], [-39.193, -21.631, 22.267], [-28.228, -11.091, 22.251], [-22.95, -10.404, 22.269], [-36.348, -16.717, 22.262], [-31.07, -16.017, 22.255], [-21.294, -7.717, 22.232], [-40.378, -23.882, 22.223], [-29.412, -13.353, 22.237], [-24.143, -12.649, 22.237], [-37.552, -18.97, 22.231], [-32.268, -18.278, 22.241], [-18.789, -7.494, 22.249], [-40.312, -19.432, 22.251], [-26.915, -13.112, 22.259], [-24.068, -8.202, 22.247], [-35.045, -18.742, 22.247], [-32.206, -13.824, 22.257], [-20.315, -9.966, 22.176], [-41.838, -21.913, 22.179], [-28.431, -15.603, 22.172], [-25.588, -10.671, 22.174], [-36.551, -21.207, 22.171], [-33.707, -16.299, 22.168], [-19.95, -8.429, 24.314], [-41.473, -20.38, 24.313], [-28.076, -14.068, 24.319], [-25.232, -9.136, 24.316], [-36.2, -19.682, 24.317], [-33.358, -14.771, 24.321], [-21.425, -10.943, 24.334], [-18.584, -6.014, 24.336], [-29.541, -16.562, 24.336], [-26.697, -11.64, 24.336], [-37.665, -22.181, 24.335], [-34.821, -17.261, 24.332], [-21.245, -6.337, 24.368], [-40.325, -22.507, 24.364], [-29.351, -11.966, 24.359], [-24.082, -11.261, 24.366], [-37.48, -17.584, 24.363], [-32.196, -16.887, 24.36], [-22.571, -8.797, 24.303], [-17.289, -8.085, 24.302], [-30.7, -14.423, 24.304], [-25.42, -13.722, 24.306], [-38.82, -20.04, 24.308], [-33.546, -19.344, 24.307], [-22.382, -7.296, 26.45], [-41.467, -23.473, 26.45], [-30.503, -12.923, 26.45], [-25.224, -12.22, 26.45], [-38.625, -18.549, 26.45], [-33.346, -17.846, 26.45], [-18.524, -9.054, 26.45], [-40.046, -21.011, 26.45], [-26.646, -14.681, 26.45], [-23.803, -9.758, 26.45], [-34.767, -20.308, 26.45], [-31.925, -15.384, 26.45], [-21.164, -9.406, 26.45], [-42.685, -21.363, 26.45], [-29.285, -15.033, 26.45], [-26.443, -10.11, 26.45], [-37.406, -20.659, 26.45], [-34.564, -15.736, 26.45], [-19.743, -6.944, 26.451], [-38.828, -23.121, 26.451], [-27.864, -12.571, 26.451], [-22.585, -11.868, 26.451], [-35.985, -18.198, 26.451], [-30.706, -17.494, 26.451], [-19.675, -5.421, 28.596], [-38.76, -21.597, 28.596], [-27.796, -11.047, 28.596], [-22.517, -10.344, 28.596], [-35.918, -16.674, 28.596], [-30.639, -15.971, 28.596], [-21.096, -7.882, 28.596], [-40.181, -24.059, 28.596], [-29.218, -13.509, 28.596], [-23.939, -12.806, 28.596], [-37.339, -19.136, 28.596], [-32.06, -18.432, 28.596], [-18.457, -7.531, 28.596], [-39.978, -19.487, 28.596], [-26.578, -13.157, 28.596], [-23.736, -8.234, 28.596], [-34.699, -18.784, 28.596], [-31.857, -13.861, 28.596], [-19.878, -9.992, 28.596], [-41.4, -21.949, 28.596], [-27.999, -15.619, 28.596], [-25.157, -10.696, 28.596], [-36.121, -21.246, 28.596], [-33.278, -16.322, 28.596]]}, "run_times": ["search of a film's placings with PET-MAD (285 atoms): 172 s on 16 vCPUs (Intel Xeon).", "r²SCAN+rVV10 relaxation of a slab (285 atoms): 618 s on 60 vCPUs (Intel Xeon).", "r²SCAN+rVV10 relaxation of a slab, 4 runs (96 to 189 atoms): 120 to 218 s each on 16 vCPUs (AMD EPYC).", "r²SCAN+rVV10 relaxation of a joined cell (285 atoms): 408 s on 32 vCPUs (AMD EPYC).", "r²SCAN+rVV10 relaxation of a bare slab, 2 runs (189 atoms): 177 to 187 s each on 16 vCPUs (AMD EPYC).", "r²SCAN+rVV10 relaxation of a bare film in the DFT code, 2 runs (96 atoms): 157 to 258 s each on 16 vCPUs (Intel Xeon).", "r²SCAN+rVV10 single point of a crystal (9 atoms): 11 s on 16 vCPUs (Intel Xeon).", "HSE06 single point of a crystal (9 atoms): 10 s on 16 vCPUs (AMD EPYC).", "r²SCAN+rVV10 single point of a joined cell (285 atoms): 123 s on 32 vCPUs (AMD EPYC)."]}